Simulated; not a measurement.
{"formula": "BaGa2O4", "space_group": "Cmc2_1", "property": "second-order optical susceptibility", "method": {"name": "r²SCAN perturbation theory to third order, for the electrons at low frequency with the ions held", "program": "The DFT code, with our own scripts for the figures over directions", "known_error": "In our tests on 17 crystals with gaps over 1.5 eV in r²SCAN, a main entry was typically 15% from the one measured with infrared light and at worst 3 times it, in NaNO₂, and small entries were far rougher."}, "notes": ["The response has local fields but no excitons, and keeps r²SCAN's own gap, which is about 3.9 eV on its k-mesh, though a mesh can miss the band edges.", "d is half of χ⁽²⁾, in Voigt's notation with x, y and z along a, b and c. Symmetry, and Kleinman's at low frequency, gives the entries that aren't listed, and all change sign in the inverted crystal.", "A powder's d is Kurtz and Perry's root mean square over orientations, which ignores phase matching. The largest d is a size, without its sign.", "Miller's ratio is the powder's d over the cube of the mean linear susceptibility.", "The remaining notes are on the crystal's structure and ground state.", "The gap in r²SCAN is typically 20 to 30% too narrow, by our tests."], "structure": {"cell": {"a": 8.51, "b": 18.835, "c": 5.337}, "sites": [["Ba", "4a", 0, 0.1195, 0], ["Ba", "4a", 0, 0.37, 0.4643], ["Ga", "8b", 0.2042, 0.2102, 0.4728], ["Ga", "8b", 0.216, 0.0442, 0.4935], ["O", "4a", 0, 0.0525, 0.4845], ["O", "4a", 0, 0.2205, 0.3655], ["O", "8b", 0.2101, 0.3732, 0.8515], ["O", "8b", 0.2116, 0.2107, 0.818], ["O", "8b", 0.2243, 0.4635, 0.324]], "relaxed_in": "r²SCAN", "starting_structure": "a guess, made by putting other elements into another crystal's structure, and relaxing or resizing it with learned potentials"}, "values": {"powder_d_pm_per_V": 1.49, "largest_d_with_pump_and_harmonic_polarised_alike_pm_per_V": 2.54, "light_polarised_for_that_d": "along c", "d_pm_per_V": {"d33": 2.54, "d32": -1.96, "d31": -0.44}, "refractive_indices_for_light_polarised": {"along a": 1.789, "along b": 1.832, "along c": 1.818}, "miller_ratio_pm_per_V": 0.124}, "ground_state": {"method": "r²SCAN", "program": "dft", "energy_above_hull_meV_per_atom": 0, "magnetic_order": "none"}, "run_times": {"this_property": ["r²SCAN DFPT Raman tensors and χ⁽²⁾ with their ground state (28 atoms, 12 k-points, 45-point k-mesh for the density and further k-points of its own for the field's response): 2.3 min on 16 vCPUs (AMD EPYC)."]}}